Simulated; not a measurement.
{"formula": "SrCu2(BO3)2", "space_group": "I-42m", "property": "lattice thermal conductivity", "of": {"temperature_K": 300}, "method": {"name": "the phonons' Boltzmann equation with three-phonon, four-phonon and isotope scattering but none by spins, and wave-like tunnelling between branches, on forces from r²SCAN", "program": "The DFT code, and phono3py 4.13, with our own scripts for the force constants, the four-phonon rates and the isotopes' scattering", "known_error": "In our test of r²SCAN near 300 K on 7 crystals with such strongly damped phonons, it was typically a factor of 1.4 from the measured value, and mostly too low. None of those was a metal or a magnet, or held hydrogen. Our first tests had four-phonon rates from the quartic constants alone. With this record's method, on r²SCAN's or r²SCAN+rVV10's forces from the DFT code, 68 crystals' conductivities near 300 K lay a median of 12% above their measured values, and missed them by a factor of 1.3 on average. Most of those have no molecular ion."}, "notes": ["The conductivity is a mean over directions, for the perfect lattice as it is at 0 K, whether or not that survives to this temperature.", "The force constants were fitted to the forces in 32 randomly displaced supercells, with Born charges found by perturbation theory with PBEsol+U, on the crystal as relaxed in that, with a U of 7 eV on Cu.", "The strongest bonds set the cubic forces' share, which says little of a loosely held atom.", "The carriers' medians are weighted by the heat that each mode carries, and that of the free path needn't be the product of the other two. These medians follow whichever modes still carry the heat, so more scattering can raise them.", "The carriers' speed along a direction is only its part that way, and the figures that name no direction are of the mean.", "Branches are counted from the lowest at each wavevector.", "The phonons' mesh has 250 wavevectors, and a listed mode's share of the heat is that of all its equivalent wavevectors together. The modes nearest Γ also stand for the longer waves that the mesh misses, so their shares, and those of the lowest frequencies, depend on the mesh. The four-phonon rates are sampled at random, so the lifetime and share of a mode that is scattered mostly that way can be far off.", "Tunnelling between branches is in the conductivity, and is left out of the shares of the heat and of the medians.", "An element's sites are numbered in the order in which the structure lists them.", "The heat capacity and the diffusivity too are the vibrations' alone.", "Wavevectors q are in the reciprocal axes of the conventional cell.", "The remaining notes are on the crystal's structure and ground state.", "A non-collinear magnetic order, of which none was calculated, may be lower.", "r²SCAN can choose the wrong magnetic order, or give one to a crystal that really has none."], "caution": "Some of these results are doubtful; see the notes after them.", "values": {"conductivity_W_per_m_K": 2.0, "conductivity_by_axis_W_per_m_K": {"a": 2.4, "b": 2.4, "c": 1.2}, "isotopically_pure_conductivity_W_per_m_K": null, "conductivity_in_100_nm_grains_W_per_m_K": 1.9, "conductivity_by_axis_within_one_100_nm_grain_W_per_m_K": {"a": 2.3, "b": 2.3, "c": 1.1}, "frequency_below_which_heat_is_carried_in_100_nm_grains_cm-1": {"50%": 126, "90%": 405}, "percent_of_heat_by_the_lowest_three_branches_in_100_nm_grains": 30, "lattice_thermal_diffusivity_mm2_per_s": 0.88, "isochoric_heat_capacity_MJ_per_m3_K": 2.26, "heat_carriers": {"median_free_path_nm": null, "median_speed_km_per_s": 2.3, "median_lifetime_ps": null, "percent_of_heat_capacity_that_carries_half_the_heat": null}, "heat_carriers_along_the_best_direction": {"median_speed_km_per_s": 2.0, "median_lifetime_ps": null, "percent_of_heat_capacity_that_carries_half_the_heat": null}, "heat_carriers_along_the_worst_direction": {"median_speed_km_per_s": 1.7, "median_lifetime_ps": null, "percent_of_heat_capacity_that_carries_half_the_heat": null}, "frequency_below_which_heat_is_carried_cm-1": {"50%": 116, "90%": 401}, "percent_of_heat_by_frequency_cm-1": {"0 to 50": 18, "50 to 100": 29, "100 to 150": 13, "150 to 200": 16, "200 to 250": 4, "250 to 300": 4, "300 to 350": 1, "350 to 400": 4, "400 to 450": 5, "over 450": 5}, "percent_of_heat_by_branch": {"1": 9, "2": 10, "3": 13, "4": 9, "5": 2, "6": 1, "7 to 66": 55}, "modes_that_carry_the_most_heat": [{"branch": 2, "at": "q = (1/5, 0, 1/5)", "equivalent_wavevectors": 8, "frequency_cm-1": 38, "speed_km_per_s": 4.3, "lifetime_ps": null, "percent_of_heat": null}, {"branch": 3, "at": "q = (2/5, 1/5, 2/5)", "equivalent_wavevectors": 16, "frequency_cm-1": 75, "speed_km_per_s": 3.1, "lifetime_ps": null, "percent_of_heat": null}, {"branch": 1, "at": "q = (1/5, 0, 0)", "equivalent_wavevectors": 4, "frequency_cm-1": 10, "speed_km_per_s": 1.5, "lifetime_ps": null, "percent_of_heat": null}, {"branch": 4, "at": "q = (2/5, 1/5, 0)", "equivalent_wavevectors": 8, "frequency_cm-1": 72, "speed_km_per_s": 3.9, "lifetime_ps": null, "percent_of_heat": null}, {"branch": 3, "at": "q = (2/5, 0, 1/5)", "equivalent_wavevectors": 8, "frequency_cm-1": 68, "speed_km_per_s": 3.8, "lifetime_ps": null, "percent_of_heat": null}, {"branch": 2, "at": "q = (1/5, 0, 2/5)", "equivalent_wavevectors": 8, "frequency_cm-1": 45, "speed_km_per_s": 3.4, "lifetime_ps": null, "percent_of_heat": null}, {"branch": 1, "at": "q = (1/5, 1/5, 0)", "equivalent_wavevectors": 4, "frequency_cm-1": 15, "speed_km_per_s": 1.5, "lifetime_ps": null, "percent_of_heat": null}, {"branch": 4, "at": "q = (1/5, 0, 2/5)", "equivalent_wavevectors": 8, "frequency_cm-1": 71, "speed_km_per_s": 4.9, "lifetime_ps": null, "percent_of_heat": null}], "heat_capacity_weighted_anharmonic_linewidth_percent_of_frequency": 4.2, "cubic_forces_at_classical_thermal_displacements_percent_of_harmonic": 14, "four_phonon_percent_of_heat_carrying_phonons_scattering": 28, "tunnelling_percent_of_conductivity": 26}, "structure": {"cell": {"a": 8.999, "c": 6.68}, "sites": [["Sr", "4c", 0, 0.5, 0], ["Cu", "8i", 0.1148, 0.1148, 0.2232], ["B", "8i", 0.2042, 0.2042, 0.7582], ["O", "8i", 0.0982, 0.0982, 0.7872], ["O", "16j", 0.1462, 0.328, 0.2447]], "relaxed_in": "r²SCAN", "starting_structure": "a calculated one from the Materials Project"}, "ground_state": {"method": "r²SCAN", "program": "dft", "energy_above_hull_meV_per_atom": 35, "magnetic_order": "antiferromagnetic"}, "notes_on_the_results": {"notes": ["The isotopes' scattering is by Tamura's formula, with each atom's density of modes from our own sum over 15,151 wavevectors, in place of phono3py's widths.", "The four-phonon rates are our own sum of the golden rule. Beside the quartic constants, their amplitude has the cubic ones in second order, which cancel much of the quartic term where stiff bonds swing.", "Resonances, which the three-phonon rates already count, are subtracted from the four-phonon ones, and a rate that then falls below zero is set to zero.", "The isotopically pure conductivity isn't given, since it's sensitive to the four-phonon rates. A mode whose rate is set to zero may be left with hardly any scattering but the isotopes'.", "The forces are those of the antiferromagnetic state that was calculated, at 0 K. Its spins then have less symmetry than the crystal, so the fit averages the force constants over their domains, and misses the harmonic forces by 0.8%. Heat that the spins carry is left out, and so is their scattering of phonons. That scattering would lower the lattice's part, above all where the spins are disordered. In our test at 300 K, MnF₂, MnO and MnTe, and NiO and Fe₂O₃ with a U, came out at 0.7 to 1.4 times their measured conductivities, but Cr₂O₃ at 3.4 times.", "In a piezoelectric crystal single modes' lifetimes are sensitive to the dynamical quadrupoles, which are left out. So the listed modes have no lifetimes or shares of the heat, and only the speed is given for the carriers.", "The conductivity would be 65% higher without four-phonon scattering, and unchanged in the relaxation-time approximation. The rise without four-phonon scattering is more than those collisions' share suggests, partly since it rests on modes with little other scattering, which are sampled coarsely.", "Our own correction for the longest sound waves, which phono3py's mesh samples poorly, gives 5% of the conductivity.", "The grains' walls are taken to scatter every phonon. The conductivity in grains includes 0.53 W/(m K) of tunnelling, which was calculated again with the walls' scattering added to the modes' widths. The values by axis within one grain include tunnelling.", "Tunnelling isn't calculated again for the mean value without four-phonon scattering, but is held at 0.52 W/(m K).", "By the fitted force constants, the lowest optical mode at Γ is 44 cm⁻¹, moving the atoms mostly along c, with 71% of its kinetic energy on Cu and 28% on O (26% on O1); and the lowest mode of the waves that double the cell, at q = (1/2, 1/2, 0), is 35 cm⁻¹, moving the atoms mostly along c, with 45% of its kinetic energy on Sr, 32% on O (30% on O2) and 19% on Cu. Under 40 cm⁻¹ the fit can be off by tens of cm⁻¹, and can hide a weak instability. A mode can be low because its atoms are heavy, so these shares needn't show which atom is held most loosely.", "At 300 K its phonons are strongly damped. Heat then also shifts their frequencies, which is left out, and can change the value by a third or more.", "A separate calculation of its harmonic spectrum, by frozen waves, found no imaginary mode at its own wavevectors.", "The remaining notes are on the crystal's structure and ground state.", "The crystal's relaxation began in space group I4cm with 22 atoms in the primitive cell, and didn't keep that symmetry.", "Without a U, the gap in r²SCAN of a compound with moments on an open d shell can be several times too narrow."]}, "run_times": {"this_property": ["Drawing of randomly displaced supercells: 3 s on 4 vCPUs (AMD EPYC).", "r²SCAN single point, 36 runs (spin-polarised): from 44 s (132 atoms, 4 k-points) to 4.8 min (220 atoms, 4 k-points) on 16 vCPUs (AMD EPYC), summing to 77 min.", "PBEsol+U single point, 2 runs (44 atoms, 16 k-points, spin-polarised): 45 to 52 s each on 4 vCPUs (AMD EPYC).", "PBEsol+U single point (44 atoms, 96 k-points, spin-polarised): 84 s on 16 vCPUs (AMD EPYC).", "PBEsol+U search for the lowest filling of the orbitals (44 atoms, 9 k-points, spin-polarised, light settings): 76 s on 4 vCPUs (AMD EPYC).", "PBEsol+U relaxation (44 atoms, 16 k-points, spin-polarised, 8 steps): 40 s on 16 vCPUs (AMD EPYC).", "PBEsol+U single point with band energies, 2 runs (44 atoms, 96 k-points, spin-polarised): 89 s (bands at 38 k-points) and 2.9 min (bands at 58 k-points) on 16 vCPUs (AMD EPYC).", "PBEsol+U DFPT permittivity and Born charges with their ground state (44 atoms, 30 k-points, 36-point k-mesh for the field's response in a reduced basis, spin-polarised): 16 min on 16 vCPUs (AMD EPYC).", "phono3py and our own script, phonon Boltzmann transport with three-phonon scattering and randomly sampled four-phonon processes, after a fit of force constants to given forces (22 atoms, 250 three-phonon q-points): 17 min on 16 vCPUs (Intel Xeon).", "Together these used 31 vCPU-hours."]}}